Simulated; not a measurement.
{"formula": "Nb3SBr7", "space_group": "P3m1", "property": "Pockels effect", "method": {"name": "r²SCAN perturbation theory for χ⁽²⁾, the Raman tensors and the Born charges, and r²SCAN+rVV10 finite displacements for the vibrations at Γ, in a clamped cell at 0 K and at low optical frequency", "program": "The DFT code, with our own scripts for combining those by Veithen, Gonze and Ghosez's formula", "known_error": "In our tests on three crystals whose gaps in r²SCAN are under 1.5 eV, CdSe's r was 0.9 times the measured one, GaAs's 1.4 times, and CuCl's had the wrong sign."}, "notes": ["r is in Voigt's notation, with x along a and z along c. Symmetry gives the entries that aren't listed, and all change sign in the inverted crystal.", "Each largest value is over all polarisations of the light and directions of the field. The field's sense, which isn't given, is the one that makes r positive, and its parts' signs follow that.", "A field E changes the refractive index n by −n³rE/2."], "caution": "The crystal's structure or ground state is in some doubt; see the notes after the results.", "values": {"largest_r_pm_per_V": 25.1, "largest_n3r_pm_per_V": 273, "largest_n3r_over_the_permittivity_along_the_field_pm_per_V": 52.8, "of_the_largest_r": {"light_polarised": "along c", "field": "along c", "electrons_part_pm_per_V": 25.3, "ions_part_pm_per_V": -0.17, "clamped_permittivity_along_the_field": 5.18, "vibrations_that_give_most": [{"frequency_cm-1": 131, "part_pm_per_V": 0.86, "kinetic_energy": "98% on Br"}, {"frequency_cm-1": 285, "part_pm_per_V": -0.78, "kinetic_energy": "76% on Nb and 24% on Br"}]}, "r_pm_per_V": {"r33": 25.1, "r51": -3.34, "r13": -2.26, "r22": -0.15}, "electrons_parts_pm_per_V": {"r33": 25.3, "r51": -2.16, "r13": -1.52, "r22": 0.09}, "ions_parts_pm_per_V": {"r33": -0.17, "r51": -1.18, "r13": -0.74, "r22": -0.23}, "refractive_indices_for_light_polarised": {"across c": 2.639, "along c": 2.216}}, "structure": {"cell": {"a": 7.114, "c": 6.32}, "sites": [["Nb", "3d", 0.1347, 0.8653, 0], ["S", "1a", 0, 0, 0.2729], ["Br", "1b", "1/3", "2/3", 0.7775], ["Br", "3d", 0.5017, 0.4983, 0.2283], ["Br", "3d", 0.8308, 0.1692, 0.7324]], "relaxed_in": "r²SCAN+rVV10", "starting_structure": "a calculated one from the Materials Project"}, "ground_state": {"method": "r²SCAN+rVV10", "program": "dft", "energy_above_hull_meV_per_atom": 0, "magnetic_order": "none"}, "notes_on_the_results": {"notes": ["The electrons' response keeps r²SCAN's own gap, which is about 1.0 eV on its k-mesh, though a mesh can miss the band edges. The cell is clamped, as above its acoustic resonances, so the part that a piezoelectric strain adds is left out.", "The product n³r is largest for about the same light and field as r.", "The ratio of n³r to the clamped permittivity along the field is largest for about the same light and field as r.", "The remaining notes are on the crystal's structure and ground state.", "At its size, the gap in r²SCAN+rVV10 is typically 20 to 40% too narrow, by our tests, and can be under half the real one."]}, "run_times": {"this_property": ["r²SCAN DFPT Raman tensors and χ⁽²⁾ with their ground state (11 atoms, 4×4×4 k-mesh, 5×5×5 k-mesh for the density and further k-points of its own for the field's response): 97 s on 16 vCPUs (AMD EPYC).", "r²SCAN+rVV10 finite-difference Γ-point phonons with their ground state (11 atoms, 5×5×5 k-mesh): 69 s on 16 vCPUs (AMD EPYC).", "r²SCAN DFPT permittivity and Born charges with their ground state (11 atoms, 5×5×5 k-mesh, further k-points of its own for the field's response): 13 s on 16 vCPUs (AMD EPYC).", "Together these used 48 vCPU-minutes."]}}